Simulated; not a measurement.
{"formula": "AgCdInSe3", "space_group": "Cm", "property": "surface energy and band edges", "of": {"face": "(2 0 -1)", "terminations": ["Se, with In at 0.40 Å beneath it as cut", "Ag, with Se at 0.44 Å beneath it as cut"]}, "method": {"name": "r²SCAN+rVV10 on a slab", "program": "dft"}, "notes": ["The cut breaks 6.6 Ag–Se (2.61 Å) and 3.3 In–Se (2.59 Å) bonds per nm², for the two new faces together.", "The slab's two sides differ, so its energy and stress are their means, and any pair of numbers is in the order of the terminations.", "The slab is bare and stoichiometric. A learned potential (PET-OMat) chose its cut.", "The remaining notes are on the crystal's structure and ground state.", "r²SCAN+rVV10 puts Cu's and Ag's filled d levels too high, so such a compound's gap is typically 0.6 to 1.1 eV too narrow, and can close."], "caution": "Some of these results are doubtful; see the notes after them.", "values": {"mean_surface_energy_J_per_m2": null, "ionisation_energy_eV": null, "electron_affinity_eV": null}, "structure": {"cell": {"a": 14.222, "b": 4.262, "c": 6.125, "beta": 115.62}, "sites": [["Ag", "2a", 0, 0, 0], ["Cd", "2a", 0.3344, 0, 0.3319], ["In", "2a", 0.6626, 0, 0.6458], ["Se", "2a", 0.1652, 0, 0.9042], ["Se", "2a", 0.4988, 0, 0.2459], ["Se", "2a", 0.831, 0, 0.5826]], "relaxed_in": "r²SCAN+rVV10", "starting_structure": "a calculated one, made by putting other elements into a structure from the Materials Project or the Crystallography Open Database and relaxing it with the learned potential PET-OMat", "slab": {"atoms": 24, "thickness_A": 22.1, "surface_cell": {"a": 4.26, "b": 7.41, "gamma": 73.3}}}, "ground_state": {"method": "r²SCAN+rVV10", "program": "dft", "energy_above_hull_meV_per_atom": 14, "magnetic_order": "none"}, "notes_on_the_results": {"notes": ["As cut, the slab seems to have an electric field inside, from a polar cut or from charge that passes between its sides, and it wasn't relaxed. Another termination of this face needn't have one. Such a field tilts a slab's levels, and makes its energy depend on its thickness. So its figures are unreliable, and none is given as a value."], "on_the_method": {"known_error": "None applies, since it gives no value."}}, "run_times": {"this_property": ["The learned potential PET-OMat, first guess at the structure, which DFT may not use (6 atoms): 8 s on 4 vCPUs (AMD EPYC).", "The learned potential PET-OMat, screening and relaxations of candidate slabs, 5 runs (at most 128 atoms): from 29 s (1 face) to 3.1 min (15 faces) on 16 vCPUs, summing to 6.4 min.", "r²SCAN+rVV10 relaxation in a fixed cell, 2 runs (8 k-points, cell with vacuum, 5 steps): 32 s (30 atoms) and 82 s (48 atoms) on 16 vCPUs (AMD EPYC).", "r²SCAN+rVV10 single point, 27 runs: from 16 s (18 atoms, 35 k-points, cell with vacuum) to 4.8 min (72 atoms, 36 k-points, cell with vacuum) on 16 vCPUs, summing to 42 min.", "r²SCAN+rVV10 single point, 5 runs (6 atoms): from 22 s (196 k-points) to 38 s (210 k-points) on 4 vCPUs, summing to 2.5 min.", "r²SCAN+rVV10 single point with band energies (48 atoms, 15 k-points, bands at 17 k-points, cell with vacuum): 2.5 min on 16 vCPUs (AMD EPYC).", "r²SCAN+rVV10 single point with band energies (6 atoms, 135 k-points, bands at 1 k-point): 18 s on 4 vCPUs (AMD EPYC).", "HSE06 single point with band energies, 2 runs (6 atoms, 135 k-points): 25 s (bands at 1 k-point) and 30 s (bands at 5 k-points) on 16 vCPUs (AMD EPYC).", "HSE06 single point, 2 runs: 67 s (6 atoms, 135 k-points) and 16 min (30 atoms, 6 k-points, cell with vacuum) on 16 vCPUs (AMD EPYC).", "Together these used 19 vCPU-hours.", "These runs were for 8 cuts of its faces together."]}}